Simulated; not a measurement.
{"formula": "Cu2MgSiSeS3", "space_group": "Cm", "property": "point defect", "of": {"defect": "F on S's site", "site": ["S", "2a", 0.8867, 0, 0.7336]}, "method": {"name": "HSE06 supercell at one k-point, with the atoms held where r²SCAN left them after a search in PBEsol, and corrected for its size", "program": "VASP 6.6.1, with our DFT code for the band gap and the permittivities, and pydefect 0.10.1 for the correction"}, "notes": ["Charges from +1 to −1 were calculated, in a supercell of 48 atoms whose images lie 10.1 Å apart. There, at one mean-value k-point, away from Γ, VASP relaxed twelve defect structures with PBEsol, and then, with r²SCAN, the best at each charge that the defect held. A relaxation stops, often at its first step in the second functional, once it is predicted to gain under 4 meV more in the first or 8 meV in the second, and that gain is counted. One that runs out of steps may have up to 50 meV left. The size correction (after Kumagai and Oba) uses a static permittivity of 8.4 to 8.6 by axis. Of two sites it is on the one that is lowest at a charge of +1, by 0.08 eV in PBEsol. Its other charges were started only there, and on another site its levels may differ.", "Only the nearest neighbours are listed, so longer bonds may be left out.", "The remaining notes are on the crystal's structure and ground state.", "r²SCAN puts Cu's and Ag's filled d levels too high, so such a compound's gap is typically 0.6 to 1.1 eV too narrow, and can close."], "caution": "Some of these results are doubtful; see the notes after them.", "structure": {"cell": {"a": 7.73, "b": 7.718, "c": 6.441, "beta": 126.28}, "sites": [["Cu", "4b", 0, 0.236, 0], ["Mg", "2a", 0.4921, 0, 0.4727], ["Si", "2a", 0.9837, 0, 0.4826], ["Se", "2a", 0.3494, 0, 0.746], ["S", "2a", 0.8867, 0, 0.7336], ["S", "4b", 0.3639, 0.2769, 0.234]], "relaxed_in": "r²SCAN", "starting_structure": "a calculated one from the Open Quantum Materials Database"}, "values": {"host_band_gap_eV": 2.69, "stable_charges": [1, -1], "transition_levels": [{"charges": "+1/-1", "above_valence_band_eV": 1.62, "below_conduction_band_eV": 1.06}]}, "ground_state": {"method": "r²SCAN", "program": "our DFT code", "energy_above_hull_meV_per_atom": 15, "magnetic_order": "none"}, "notes_on_the_results": {"notes": ["VASP then ran HSE06 on four of the defect's structures and on the perfect cell, with the atoms held. Those are the states that were stable in r²SCAN or might become so, and the hybrid hasn't tested any other charge. The valence-band top is the perfect cell's highest level, moved by r²SCAN's step from its k-point to the true top, and the gap of 2.7 eV is HSE06's by our DFT code.", "As the Fermi level rises through the gap, the defect's charge goes from +1 to −1. (+1/−1) lies 1.62 eV above the valence-band top and 1.06 eV below the conduction-band bottom. It takes more than one electron at once (negative U), and there the charge 0 lies 0.55 eV higher.", "Counting from the valence-band top, the study from r²SCAN's energies, in the same gap, has (+1/−1) at 1.60 eV.", "At a charge of +1, it has 1 Si at 1.71 Å and 1 Mg at 2.06 Å, where S had 1 Si at 2.15 Å, 2 Cu at 2.29 Å and 1 Mg at 2.46 Å (of which 2 Cu are now 3.51 to 3.53 Å away), and lies 0.9 Å off the site. At a charge of −1, it has 1 Mg at 1.88 Å and 2 Cu at 2.25 Å, where S had 1 Si at 2.15 Å, 2 Cu at 2.29 Å and 1 Mg at 2.46 Å (of which 1 Si is now 3.05 Å away), and lies 1.0 Å off the site, and one Mg atom has moved 0.7 Å towards the defect's site.", "HSE06 often makes so wide a gap too narrow, by a few tenths of an eV or, in the widest, by over 2 eV, so levels may lie further from one edge or both than is given, and one just inside the true gap may be missed."], "on_the_method": {"known_error": "Twenty donors' levels were 0.13 eV from measured ones on average, but the eight deeper than 0.1 eV were 0.3 off and the worst 1.2."}}, "run_times": {"this_property": ["Our DFT code, r²SCAN single point (8 atoms, 60 k-points): 10 s on 4 vCPUs (AMD EPYC).", "Our DFT code, HSE06 single point with band energies (8 atoms, 60 k-points, bands at 3 k-points): 53 s on 16 vCPUs (AMD EPYC).", "Our DFT code, r²SCAN single point with band energies (8 atoms, 128 k-points, bands at 4 k-points): 16 s on 4 vCPUs (AMD EPYC).", "Our DFT code, r²SCAN DFPT Γ-point phonons, permittivity and Born charges with their ground state (8 atoms, 100 k-points, further k-points of its own for the field's response): 38 s on 16 vCPUs (AMD EPYC).", "pydefect, finite-size charge corrections, 16 runs: 2 to 3 s each on 4 vCPUs (AMD EPYC), summing to 38 s.", "Its runs, timed or not, include those on the perfect crystal, and the semilocal search for the defect's structures."]}}